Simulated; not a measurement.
{"formula": "Bi3RhO7", "space_group": "C222_1", "property": "magnetic ground state among collinear orders", "method": {"name": "r²SCAN", "program": "dft", "known_error": "On oxides and halides that come out as metals without a U in our tests, it told rightly whether a magnet has a net moment or is an antiferromagnet in 25 of 44, and gave moments to 32 of 38 that have no magnetic order. Its competing phases and elements may have used one too. Put on one zero, their energies agreed within 0.13 meV per atom in nine of ten, but about one magnetic run in fifty ended in another state."}, "notes": ["The values leave out spin–orbit coupling."], "values": {"magnetic_order": "none", "kind_of_order_is_decided_in_this_method": true, "net_moment_μB_per_formula_unit": 0.0}, "structure": {"cell": {"a": 7.725, "b": 10.521, "c": 7.452}, "sites": [["Bi", "4a", 0.0268, 0, 0], ["Bi", "8c", 0.233, 0.2676, 0.7556], ["Rh", "4a", 0.4998, 0, 0], ["O", "4b", 0, 0.14, 0.25], ["O", "4b", 0, 0.5638, 0.25], ["O", "4b", 0, 0.8578, 0.25], ["O", "8c", 0.1876, 0.3721, 0.0326], ["O", "8c", 0.1991, 0.3775, 0.4696]], "relaxed_in": "r²SCAN", "starting_structure": "a calculated one from the Alexandria database"}, "ground_state": {"method": "r²SCAN", "program": "dft", "energy_above_hull_meV_per_atom": 44}, "notes_on_the_results": {"notes": ["No lower state came from starting with parallel or opposed spins."]}}